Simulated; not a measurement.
{"formula": "ScIrPdGa", "space_group": "F-43m", "property": "Bader charges", "method": {"name": "r²SCAN, with Bader's analysis of the density", "program": "our DFT code", "known_error": "In our tests on over 100 crystals, our DFT code's and VASP's mean charges of an element differed by 0.01 e in the median, and by about 0.3 e at most, in perchlorates, where our DFT code's match a calculation with all the electrons."}, "notes": ["A Bader charge is not an oxidation state: in a salt it's usually smaller, and in an alloy it also counts how the atoms share the space.", "Our own script averages the atoms' charges, and gives any maximum of the density on a bond between two like atoms of a non-metal or metalloid to those atoms.", "Electrons between the atoms, as in an electride, count as an atom's unless the density has a maximum there.", "The values leave out spin–orbit coupling."], "values": {"mean_charges_e": {"Sc": 1.62, "Ir": -1.42, "Pd": -0.67, "Ga": 0.47}, "mean_basin_volumes_Å3": {"Sc": 9.4, "Ir": 22.1, "Pd": 17.7, "Ga": 12.7}}, "structure": {"cell": {"a": 6.28}, "sites": [["Sc", "4a", 0, 0, 0], ["Ir", "4c", 0.25, 0.25, 0.25], ["Pd", "4d", 0.75, 0.75, 0.75], ["Ga", "4b", 0.5, 0.5, 0.5]], "relaxed_in": "r²SCAN", "starting_structure": "a calculated one from the Alexandria database"}, "ground_state": {"method": "r²SCAN", "program": "our DFT code", "energy_above_hull_meV_per_atom": 40, "magnetic_order": "none"}, "run_times": {"this_property": ["Our DFT code, r²SCAN single point with Bader charges (4 atoms, 15×15×15 k-mesh): 22 s on 4 vCPUs (Intel Xeon)."]}}